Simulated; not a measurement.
{"formula": "Ba3OSe2", "space_group": "C2/c", "property": "electric field gradients and quadrupole couplings", "method": {"name": "r²SCAN+rVV10", "program": "dft", "known_error": "In our tests on 74 crystals, 83 quadrupole couplings of various elements lay typically 10% from the measured ones, and within 25% four times in five, though small ones can be far off."}, "notes": ["The gradients are for atoms at rest. Vzz is the tensor's principal value of largest size. A coupling is the size of eQVzz/h, for the isotope's tabulated quadrupole moment Q (Stone, IAEA, INDC(NDS)-0833, 2021). A site's number counts its element's sites in the structure's order.", "The remaining notes are on the crystal's structure and ground state.", "The gap in r²SCAN+rVV10 is typically 20 to 30% too narrow, by our tests."], "caution": "Some of these results are doubtful; see the notes after them.", "structure": {"cell": {"a": 7.007, "b": 14.212, "c": 15.691, "beta": 94.71}, "sites": [["Ba", "4e", 0, 0.0137, 0.25], ["Ba", "4e", 0, 0.4003, 0.25], ["Ba", "8f", 0.185, 0.3245, 0.8684], ["Ba", "8f", 0.2363, 0.0975, 0.5318], ["O", "8f", 0.2224, 0.4958, 0.8416], ["Se", "8f", 0.2203, 0.2069, 0.3427], ["Se", "8f", 0.241, 0.1019, 0.9273]], "relaxed_in": "r²SCAN+rVV10", "starting_structure": "a calculated one from the Alexandria database"}, "values": {"sites": {"Ba1": {"Vzz_1e21_V_per_m2": -30.5, "asymmetry": 0.27, "isotope": "137Ba", "quadrupole_coupling_size_MHz": 174, "highest_NQR_line_MHz": 88.1}, "Ba2": {"Vzz_1e21_V_per_m2": 15.0, "asymmetry": 0.45, "isotope": "137Ba", "quadrupole_coupling_size_MHz": 85.9, "highest_NQR_line_MHz": 44.3}, "Ba3": {"Vzz_1e21_V_per_m2": -17.4, "asymmetry": 0.21, "isotope": "137Ba", "quadrupole_coupling_size_MHz": 99.4, "highest_NQR_line_MHz": 50.1}, "Ba4": {"Vzz_1e21_V_per_m2": -15.8, "asymmetry": 0.72, "isotope": "137Ba", "quadrupole_coupling_size_MHz": 89.9, "highest_NQR_line_MHz": 48.7}, "O": {"Vzz_1e21_V_per_m2": -1.03, "asymmetry": 0.76, "Vzz_axis": "at 32° to its shortest bond (to Ba)", "isotope": "17O", "quadrupole_coupling_size_MHz": 0.637, "highest_NQR_line_MHz": 0.175}, "Se1": {"Vzz_1e21_V_per_m2": 3.59, "asymmetry": 0.9}, "Se2": {"Vzz_1e21_V_per_m2": -4.78, "asymmetry": 0.46}}}, "ground_state": {"method": "r²SCAN+rVV10", "program": "dft", "energy_above_hull_meV_per_atom": 71, "magnetic_order": "none"}, "notes_on_the_results": {"notes": ["By Löwdin's projections, O's p orbital along the axis of Vzz holds 1.66 electrons, and the two across it 1.65 each on average. These counts move charge from anions to cations, so they compare only between sites with like neighbours, and to about 0.03 electron. In our tests an imbalance of under 0.2 electron followed the gradient poorly.", "Where the asymmetry is near 1, Vzz's sign and axis say little."]}, "run_times": {"this_property": ["r²SCAN+rVV10 single point with electric field gradients (24 atoms, 75 k-points): 31 s on 16 vCPUs (AMD EPYC).", "r²SCAN+rVV10 single point (24 atoms, 75 k-points): 53 s on 16 vCPUs (AMD EPYC).", "Together these used 22 vCPU-minutes."]}}